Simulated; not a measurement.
{"formula": "SrAl4", "space_group": "I4/mmm", "property": "electric field gradients and quadrupole couplings", "method": {"name": "r²SCAN", "program": "dft", "known_error": "In our tests on 74 crystals, 83 quadrupole couplings of various elements lay typically 10% from the measured ones, and within 25% four times in five, though small ones can be far off."}, "notes": ["The gradients are for atoms at rest. Vzz is the tensor's principal value of largest size. A coupling is the size of eQVzz/h, for the isotope's tabulated quadrupole moment Q (Stone, IAEA, INDC(NDS)-0833, 2021). A site's number counts its element's sites in the structure's order."], "caution": "Some of these results are doubtful; see the notes after them.", "structure": {"cell": {"a": 4.455, "c": 11.207}, "sites": [["Sr", "2a", 0, 0, 0], ["Al", "4d", 0, 0.5, 0.25], ["Al", "4e", 0, 0, 0.3833]], "relaxed_in": "r²SCAN", "starting_structure": "a calculated one from the Materials Project"}, "values": {"sites": {"Sr": {"Vzz_1e21_V_per_m2": 1.68, "asymmetry": 0.0, "isotope": "87Sr", "quadrupole_coupling_size_MHz": 12.4, "highest_NQR_line_MHz": 2.07}, "Al1": {"Vzz_1e21_V_per_m2": -1.82, "asymmetry": 0.0, "Vzz_axis": "along c", "isotope": "27Al", "quadrupole_coupling_size_MHz": 6.46, "highest_NQR_line_MHz": 1.94}, "Al2": {"Vzz_1e21_V_per_m2": -0.63, "asymmetry": 0.0, "Vzz_axis": "along c (towards a neighbouring Al)", "isotope": "27Al", "quadrupole_coupling_size_MHz": 2.22, "highest_NQR_line_MHz": 0.665}}}, "ground_state": {"method": "r²SCAN", "program": "dft", "energy_above_hull_meV_per_atom": 0, "magnetic_order": "none"}, "notes_on_the_results": {"notes": ["By Löwdin's projections, Al1's p orbital along the axis of Vzz holds 0.80 electrons, and the two across it 0.65 each on average; Al2's p orbital along the axis of Vzz holds 0.77 electrons, and the two across it 0.77 each on average. These counts move charge from anions to cations, so they compare only between sites with like neighbours, and to about 0.03 electron. So small an imbalance says little about the gradient.", "At Sr, a coarser mesh of k-points may change the gradient by up to a quarter, or by 0.04 × 10²¹ V/m² where it is small."]}, "run_times": {"this_property": ["r²SCAN single point with electric field gradients, 2 runs (5 atoms): 8 s (3,888 k-points) and 9 s (1,600 k-points) on 4 vCPUs.", "r²SCAN single point (5 atoms, 864 k-points): 5 s on 4 vCPUs (AMD EPYC).", "Together these used 88 vCPU-seconds."]}}